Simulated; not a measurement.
{"formula": "Ca3Al2N4", "space_group": "C2/c", "property": "quasiparticle band gap", "method": {"name": "G₀W₀ from r²SCAN, without phonons or spin–orbit coupling", "program": "dft", "known_error": "In our tests on 44 semiconductors without heavy atoms, none an oxide, G₀W₀ from r²SCAN missed the measured band gap by 0.15 eV on average, and was more often too wide."}, "notes": ["Excitons absorb light below this gap: by some tens of meV in a covalent semiconductor, by up to several tenths of an eV in an oxide, and by 1 to 4 eV where molecular ions or separate groups, such as NO₂⁻ or VO₄³⁻, hold them.", "The DFT code gives the quasiparticle levels, and our own scripts extrapolate them in plane waves and k-points and interpolate them onto a denser mesh of k-points."], "values": {"band_gap_eV": 4.42, "gap_type": "direct", "valence_top_at": "Γ", "conduction_bottom_at": "Γ", "least_direct_gap_eV": 4.42, "numerical_error_eV": 0.07, "quasiparticle_weight_at_valence_top": 0.77, "quasiparticle_weight_at_conduction_bottom": 0.81, "gap_between_the_same_states_in_r²SCAN_eV": 2.95, "gap_between_the_same_states_with_bare_exchange_eV": 11.4}, "structure": {"cell": {"a": 10.553, "b": 8.23, "c": 5.495, "beta": 92.14}, "sites": [["Ca", "4e", 0, 0.1014, 0.25], ["Ca", "8f", 0.1157, 0.362, 0.546], ["Al", "8f", 0.2047, 0.1187, 0.912], ["N", "8f", 0.1221, 0.319, 0.0194], ["N", "8f", 0.1632, 0.0734, 0.5817]], "relaxed_in": "r²SCAN", "starting_structure": "a measured one from the Crystallography Open Database"}, "ground_state": {"method": "r²SCAN", "program": "dft", "energy_above_hull_meV_per_atom": 0, "band_gap_eV": 2.96, "magnetic_order": "none"}, "notes_on_the_results": {"notes": ["On 32 k-points, with the screening and the empty bands cut off at 100 eV, G₀W₀'s gap is an unconverged 4.07 eV. Extrapolating the mesh, from 16 and 32 points, changes that by 0.00 eV. Extrapolating the basis, by runs with harder PAW files and cutoffs of up to 260 eV on a coarser mesh, and by a remainder that is fitted to higher cutoffs in small cells, changes it by +0.35 eV. The numerical error is about ±0.07 eV, mostly from the basis."]}, "run_times": {"this_property": ["G₀W₀@r²SCAN quasiparticle energies with their ground state (18 atoms, 16 k-points, 597 bands, 100 eV screening cutoff): 22 s on 4 vCPUs (AMD EPYC).", "G₀W₀@r²SCAN quasiparticle energies with their ground state (18 atoms, 32 k-points, 597 bands, 100 eV screening cutoff): 40 s on 16 vCPUs (Intel Xeon).", "G₀W₀@r²SCAN quasiparticle energies with their ground state, 3 runs (18 atoms, 2 k-points): from 18 s (655 bands, 105 eV screening cutoff) to 94 s (1,220 bands, 165 eV screening cutoff) on 4 vCPUs, summing to 2.3 min.", "G₀W₀@r²SCAN quasiparticle energies with their ground state (18 atoms, 2 k-points, 2,342 bands, 260 eV screening cutoff): 22 s on 16 vCPUs (AMD EPYC).", "r²SCAN single point with band energies (18 atoms, 48 k-points, bands at 11 k-points): 16 s on 4 vCPUs (Intel Xeon Platinum 8488C).", "Together these used 28 vCPU-minutes."]}}